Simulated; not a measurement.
{"formula": "Sc5Co4Rh", "space_group": "P4/mmm", "property": "electric field gradients and quadrupole couplings", "method": {"name": "r²SCAN", "program": "dft", "known_error": "In our tests on 74 crystals, none a known magnet or with a U, 83 quadrupole couplings lay typically 10% from the measured ones, but small ones can be far off, and in four salts with nearly degenerate d orbitals Fe's Mössbauer splittings were mostly 1.6 to 3 times too large."}, "notes": ["The gradients are for atoms at rest. Vzz is the tensor's principal value of largest size. A coupling is the size of eQVzz/h, for the isotope's tabulated quadrupole moment Q (Stone, IAEA, INDC(NDS)-0833, 2021). A site's number counts its element's sites in the structure's order.", "The gradients are those of the magnetic state, whose order, uneven filling of the orbitals or slight distortion can give a site a gradient or an asymmetry that the structure's symmetry forbids. Where it makes a site's atoms differ, the largest is given. An NQR line leaves out the hyperfine field of that order, which would split it.", "The remaining notes are on the crystal's structure and ground state.", "r²SCAN puts the magnetic metals Cr, Fe and Co too low in energy beside many of their compounds, so one that has been made can seem unstable, most of all where that element is among its competing phases.", "r²SCAN can give a metal moments that are too large, or that the real one lacks, and can choose the wrong order."], "caution": "Some of these results are doubtful; see the notes after them.", "values": {"sites": {"Sc1": {"Vzz_1e21_V_per_m2": 1.37, "asymmetry": 0.0, "Vzz_axis": "along c", "isotope": "45Sc", "quadrupole_coupling_size_MHz": 7.31, "highest_NQR_line_MHz": 1.57}, "Sc2": {"Vzz_1e21_V_per_m2": 1.32, "asymmetry": 0.0, "Vzz_axis": "along c", "isotope": "45Sc", "quadrupole_coupling_size_MHz": 7.03, "highest_NQR_line_MHz": 1.51}, "Sc3": {"Vzz_1e21_V_per_m2": 0.51, "asymmetry": 0.0, "Vzz_axis": "along c", "isotope": "45Sc", "quadrupole_coupling_size_MHz": 2.69, "highest_NQR_line_MHz": 0.577}, "Co1": {"Vzz_1e21_V_per_m2": -1.44, "asymmetry": 0.0, "isotope": "59Co", "quadrupole_coupling_size_MHz": 14.6, "highest_NQR_line_MHz": 3.13}, "Co2": {"Vzz_1e21_V_per_m2": -0.7, "asymmetry": 0.0, "isotope": "59Co", "quadrupole_coupling_size_MHz": 7.13, "highest_NQR_line_MHz": 1.53}, "Rh": {"Vzz_1e21_V_per_m2": -1.15, "asymmetry": 0.0}}}, "structure": {"cell": {"a": 3.173, "c": 15.578}, "sites": [["Sc", "1a", 0, 0, 0], ["Sc", "2g", 0, 0, 0.1981], ["Sc", "2g", 0, 0, 0.3958], ["Co", "2h", 0.5, 0.5, 0.099], ["Co", "2h", 0.5, 0.5, 0.2972], ["Rh", "1d", 0.5, 0.5, 0.5]], "relaxed_in": "r²SCAN", "starting_structure": "a calculated one from the Alexandria database"}, "ground_state": {"method": "r²SCAN", "program": "dft", "energy_above_hull_meV_per_atom": 1, "magnetic_order": "antiferromagnetic"}, "notes_on_the_results": {"notes": ["At Co1, Co2 and Rh, a coarser mesh of k-points may change the gradient by up to a quarter, or by 0.04 × 10²¹ V/m² where it is small.", "The remaining notes are on the crystal's structure and ground state.", "Against the structure on which the magnetic orders were first compared, the lowest one's relaxation strains the crystal by up to 1.6%."]}, "run_times": {"this_property": ["r²SCAN single point with electric field gradients, 2 runs (10 atoms, spin-polarised): 66 s (1,176 k-points) and 2.1 min (2,592 k-points) on 16 vCPUs (AMD EPYC)."]}}